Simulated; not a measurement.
{"material": "Pd2PbBi", "space_group": "Cm (8)", "method": "Plane-wave PAW DFT in our DFT code, on a perfect, fully ordered crystal, which may really be disordered, or stable only at another pressure or temperature. The main method, r²SCAN, relaxed it at 0 K within its space group, and searched its primitive cell for a lower electronic or magnetic state. Its Fermi surface is in r²SCAN, PBEsol, LAK (the meta-GGA of Lebeda, Aschebrock and Kümmel), HSE06 and r²SCAN with spin–orbit coupling, all from that structure and any moments, with no further search. Spin–orbit coupling is left out unless it's named. The interpolated bands were cut into sheets at a row of energies, for a thermal mean at 295 K, and Chambers's formula was summed over the electrons' semiclassical orbits on them, without magnetic breakdown. Except in any section on phonons, the scattering isn't calculated. Every state is assumed to have either the same mean free path λ or the same relaxation time, whose size then cancels from the weak-field Hall coefficient. In PBEsol and r²SCAN with spin–orbit coupling the sheets are the program's coarser ones, since the run with the usual ones failed. The Hall tensors for assumed scattering in PBEsol and r²SCAN with spin–orbit coupling, at 295 K, and any bands' parts of them, come instead from further runs, in which our own code summed the weak-field limit of Chambers's formula over the sheets' triangles, with no orbits. Those sheets were cut at the usual accuracy, though in PBEsol and r²SCAN with spin–orbit coupling without the program's optional refinement.", "definitions": "The Hall tensor R is that of E = (R B) × J, and is negative for electrons. Its mean is a third of its trace. The Hall density is 1/|eR|, from that mean, and counts the carriers only for a single round pocket. ρλ is the resistivity times an equal path, and its mean is that of the mean conductivity. The Hall mobility is the size of the mean R over the mean resistivity, so in an anisotropic metal it mixes directions. It's left out where the anisotropy is extreme, or puts it above the mobility for every choice of axes. The ballistic conductance is per area of the named plane. x lies along a, y in the plane of a and b, and z at right angles to both.", "tests": "Our tests, as shares of a Hall tensor's largest component (or of 0.5e-10 m³/C, if that is more), for assumed scattering: in the main method, finer meshes and sheets moved about 4,000 metals' tensors at 0 K by a median 0.3%, about one in 100 by over 10%, and the worst by 56%. Our own sum over the triangles stands in for the orbits where the usual sheets failed, where ρλ differs over tenfold between directions, or where the tensors at 0 and 295 K lie very far apart. In PBEsol, VASP with BoltzTraP2 repeated 131 cells of up to 8 atoms within a median 2.5% for equal paths and 5% for equal times, though a tenth were over about 20% off, and the worst 73%. The finer settings moved the mean transverse magnetoresistance at 100 T nm by a median 0.3% of itself and up to 20%, where it's over 0.001%. HSE06's k-mesh is twice as coarse as the others', and neither it nor the phonons' meshes were tested.", "lab_check": "Our Hall coefficients missed their lab check, which was fixed beforehand for equal paths. In 15 nonmagnetic compounds at room temperature, two of them silicides and none an aluminide, the main method's differed from the measured ones by a median 59%, with one sign wrong, and 5 of 14 elements' signs were wrong too. For equal times the compounds' differed by 57%, with no sign wrong. With the phonons' own scattering they differed by 39%, with no sign wrong, in the 14 that gave a value. Most of the measurements are of films or were read off figures, and three doubtful ones were left out. Other studies of three of our worst misses, which we looked for only afterwards, differ from those used by up to tenfold and lie nearer to ours, so these figures may overstate our errors up to twofold.", "doubts": ["Some of these results are doubtful; see the notes after them."], "with_the_phonons'_scattering": "Its phonons weren't calculated, so its stability is unchecked too.", "Hall_coefficient_at_295_K_for_assumed_scattering_1e-10_m3_C": {"r²SCAN": {"equal_mean_free_paths": {"xx": 2.08, "xz": -1.1, "yy": -3.42, "zx": -0.754, "zz": 2.15, "mean": 0.27}, "equal_relaxation_times": {"xx": 1.63, "xz": -0.214, "yy": -4.83, "zx": -0.134, "zz": 1.79, "mean": -0.468}}, "PBEsol": {"equal_mean_free_paths": {"xx": 0.993, "xz": -1.05, "yy": -2.96, "zx": -0.653, "zz": 2.29, "mean": 0.108}, "equal_relaxation_times": {"xx": 0.762, "xz": -0.18, "yy": -4.44, "zx": -0.051, "zz": 1.73, "mean": -0.651}}, "LAK": {"equal_mean_free_paths": {"xx": 2.44, "xz": -0.62, "yy": -6.05, "zx": -0.48, "zz": 1.37, "mean": -0.746}, "equal_relaxation_times": {"xx": 2.44, "xz": -0.003, "yy": -6.08, "zx": -0.081, "zz": 1.37, "mean": -0.755}}, "HSE06": {"equal_mean_free_paths": {"xx": 2.65, "xz": -1.02, "yy": -4.37, "zx": -0.703, "zz": 2.37, "mean": 0.214}, "equal_relaxation_times": {"xx": 1.95, "xz": -0.207, "yy": -6.0, "zx": -0.149, "zz": 1.78, "mean": -0.757}}, "r²SCAN with spin–orbit coupling": {"equal_mean_free_paths": {"xx": 1.08, "xz": -1.67, "yy": -4.07, "zx": -1.07, "zz": 1.77, "mean": -0.405}, "equal_relaxation_times": {"xx": 1.38, "xz": 0.004, "yy": -3.58, "zx": -0.053, "zz": 0.775, "mean": -0.477}}}, "its_mean_for_equal_paths": {"sign": "The methods disagree on its sign.", "range_across_methods_1e-10_m3_C": 1.02, "as_percent_of_their_mean_size": 290.0, "equal_times_give_the_opposite_sign_in": ["r²SCAN", "PBEsol", "HSE06"]}, "from_that_mean": {"LAK": {"sign": "as of electrons", "Hall_density_1e22_per_cm3": 8.37, "Hall_density_per_atom": 1.77, "Hall_mobility_for_each_nm_of_path_cm2_V_s": 0.372}}, "by_band_in_r²SCAN_for_equal_paths": {"about": "The bands near the Fermi level, upwards in energy, but for those with next to no part. Two that a screw axis sticks together on a face of the zone count as one.", "bands": [{"percent_of_the_conductivity": 0.6, "part_of_the_mean_Hall_coefficient_1e-10_m3_C": 0.405}, {"percent_of_the_conductivity": 41.7, "part_of_the_mean_Hall_coefficient_1e-10_m3_C": 3.54}, {"percent_of_the_conductivity": 57.7, "part_of_the_mean_Hall_coefficient_1e-10_m3_C": -3.65}, {"percent_of_the_conductivity": 0.0, "part_of_the_mean_Hall_coefficient_1e-10_m3_C": -0.02}]}, "magnetoresistance": {"about": "The rise of the resistivity in a field, in % and to no finer than 0.001, for equal paths. It depends only on the field times the path. A mean is over fields and currents along x, y and z. These values have no lab check.", "transverse_mean": {"r²SCAN": {"100 T nm": 2.7, "1000 T nm": 53.0}, "PBEsol": {"100 T nm": 2.9, "1000 T nm": 55.0}, "LAK": {"100 T nm": 2.7, "1000 T nm": 54.0}, "HSE06": {"100 T nm": 2.7, "1000 T nm": 54.0}, "r²SCAN with spin–orbit coupling": {"100 T nm": 2.4, "1000 T nm": 50.0}}, "longitudinal_mean": {"r²SCAN": {"100 T nm": 1.4, "1000 T nm": 26.0}, "PBEsol": {"100 T nm": 1.4, "1000 T nm": 27.0}, "LAK": {"100 T nm": 1.3, "1000 T nm": 25.0}, "HSE06": {"100 T nm": 1.3, "1000 T nm": 25.0}, "r²SCAN with spin–orbit coupling": {"100 T nm": 1.1, "1000 T nm": 23.0}}, "in_r²SCAN_at_100_T_nm": {"field along x": {"current along x": 1.2, "current along y": 1.5, "current along z": 3.2}, "field along y": {"current along x": 3.1, "current along y": 1.1, "current along z": 4.2}, "field along z": {"current along x": 2.7, "current along y": 1.7, "current along z": 1.7}}}, "Fermi_surface": {"r²SCAN": {"rho_lambda_1e-16_ohm_m2": {"xx": 18.3, "xz": 1.23, "yy": 16.8, "zx": 1.23, "zz": 26.4, "mean": 19.7}, "mean_speed_1e5_m_s": 6.7, "ballistic_conductance_1e15_S_m2": {"(001)": 0.309, "(100)": 0.381, "(010)": 0.4, "(110)": 0.406, "(101)": 0.323, "(011)": 0.35, "(111)": 0.347}}, "PBEsol": {"rho_lambda_1e-16_ohm_m2": {"xx": 18.0, "xz": 1.24, "yy": 16.5, "zx": 1.24, "zz": 26.2, "mean": 19.4}, "mean_speed_1e5_m_s": 6.26, "ballistic_conductance_1e15_S_m2": {"(001)": 0.313, "(100)": 0.386, "(010)": 0.407, "(110)": 0.413, "(101)": 0.327, "(011)": 0.355, "(111)": 0.352}}, "LAK": {"rho_lambda_1e-16_ohm_m2": {"xx": 18.6, "xz": 1.46, "yy": 17.1, "zx": 1.46, "zz": 27.2, "mean": 20.1}, "mean_speed_1e5_m_s": 6.71, "ballistic_conductance_1e15_S_m2": {"(001)": 0.302, "(100)": 0.374, "(010)": 0.393, "(110)": 0.399, "(101)": 0.314, "(011)": 0.343, "(111)": 0.339}}, "HSE06": {"rho_lambda_1e-16_ohm_m2": {"xx": 18.3, "xz": 1.23, "yy": 17.0, "zx": 1.23, "zz": 27.0, "mean": 19.9}, "mean_speed_1e5_m_s": 7.69, "ballistic_conductance_1e15_S_m2": {"(001)": 0.305, "(100)": 0.38, "(010)": 0.397, "(110)": 0.403, "(101)": 0.319, "(011)": 0.345, "(111)": 0.343}}, "r²SCAN with spin–orbit coupling": {"rho_lambda_1e-16_ohm_m2": {"xx": 19.7, "xz": 1.65, "yy": 18.1, "zx": 1.65, "zz": 29.4, "mean": 21.4}, "mean_speed_1e5_m_s": 5.93, "ballistic_conductance_1e15_S_m2": {"(001)": 0.281, "(100)": 0.349, "(010)": 0.372, "(110)": 0.375, "(101)": 0.295, "(011)": 0.32, "(111)": 0.317}}}, "at_0_K": {"Hall_coefficient_1e-10_m3_C": {"r²SCAN": {"equal_mean_free_paths": {"xx": 2.62, "xz": -1.35, "yy": -2.7, "zx": -0.967, "zz": 1.83, "mean": 0.583}, "equal_relaxation_times": {"xx": 1.47, "xz": -0.164, "yy": -5.36, "zx": -0.099, "zz": 1.67, "mean": -0.739}}}, "largest_change_of_a_component_with_finer_meshes_and_sheets_in_r²SCAN": {"equal_mean_free_paths": {"1e-10_m3_C": 0.006, "percent_of_the_largest_component": 0.2}, "equal_relaxation_times": {"1e-10_m3_C": 0.013, "percent_of_the_largest_component": 0.2}}}, "copper_calculated_likewise": {"Hall_coefficient_at_295_K_1e-10_m3_C": {"with_the_phonons'_scattering": {"r²SCAN": -0.399, "PBEsol": -0.389, "RPBE": -0.477}, "equal_mean_free_paths": {"r²SCAN": -0.357, "PBEsol": -0.358, "LAK": -0.35, "HSE06": -0.375}, "equal_relaxation_times": {"r²SCAN": -0.452, "PBEsol": -0.453, "LAK": -0.444, "HSE06": -0.472}}, "transverse_magnetoresistance_at_100_T_nm_percent": {"r²SCAN": 0.027, "PBEsol": 0.027, "LAK": 0.027, "HSE06": 0.028}}, "structure_in_r²SCAN": {"conventional_cell": {"lengths_A": [7.2756, 8.7377, 5.6171], "angles_deg": [90.0, 108.39, 90.0]}, "primitive_vectors_A": [[3.6378, -4.3689, 0.0], [3.6378, 4.3689, 0.0], [-1.7721, 0.0, 5.3303]], "fractional_sites": [["Pd", 0.9997, 0.9997, 0.9998], ["Pd", 0.4086, 0.4086, 0.9893], ["Pd", 0.79, 0.3029, 0.3378], ["Pd", 0.3029, 0.79, 0.3378], ["Pb", 0.3186, 0.3186, 0.4574], ["Pb", 0.8324, 0.8324, 0.4538], ["Bi", 0.9075, 0.4567, 0.8932], ["Bi", 0.4567, 0.9075, 0.8932]]}, "notes_on_the_results": {"doubts": ["In HSE06 the program warned of a possible lower state, with a gap or unpaired spins, though true metals can get that warning too. None was searched for.", "The mean Hall coefficient's sign depends on the scattering: r²SCAN's for equal paths is the opposite of that for equal times, and so may be wrong.", "In r²SCAN its bands' parts of the mean Hall coefficient for equal paths nearly cancel, so unequal scattering could change even its sign."]}, "run_times": ["r²SCAN relaxation of the crystal, with a search for lower electronic states, in our DFT code (8 atoms): 347 s on 32 vCPUs (AMD EPYC).", "r²SCAN Fermi sheets at 295 K, with their orbits in a magnetic field, in our DFT code (8 atoms): 689 s on 16 vCPUs (Intel Xeon).", "r²SCAN Fermi sheets at 0 K, with their orbits in a magnetic field, in our DFT code, 2 runs (8 atoms): 155 to 162 s each on 16 vCPUs (Intel Xeon).", "PBEsol Fermi sheets at 295 K, with their orbits in a magnetic field, in our DFT code, in which at least one calculation stopped for want of memory: 130 s on 16 vCPUs (AMD EPYC).", "PBEsol Fermi sheets at 295 K, with their orbits in a magnetic field, in our DFT code (8 atoms): 59 s on 16 vCPUs (Intel Xeon).", "LAK Fermi sheets at 295 K, with their orbits in a magnetic field, in our DFT code (8 atoms): 256 s on 16 vCPUs (Intel Xeon).", "HSE06 Fermi sheets at 295 K, with their orbits in a magnetic field, in our DFT code (8 atoms): 521 s on 16 vCPUs (Intel Xeon).", "r²SCAN with spin–orbit coupling Fermi sheets at 295 K, with their orbits in a magnetic field, in our DFT code, in which at least one calculation stopped for want of memory: 667 s on 16 vCPUs (Intel Xeon).", "r²SCAN with spin–orbit coupling Fermi sheets at 295 K, with their orbits in a magnetic field, in our DFT code (8 atoms): 193 s on 16 vCPUs (Intel Xeon).", "PBEsol Fermi sheets at 295 K, for the sum over their triangles, in our DFT code (8 atoms): 40 s on 16 vCPUs (AMD EPYC).", "r²SCAN with spin–orbit coupling Fermi sheets at 295 K, for the sum over their triangles, in our DFT code (8 atoms): 176 s on 16 vCPUs (AMD EPYC)."]}